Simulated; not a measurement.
{"formula": "SrNbAsO6", "space_group": "P312", "property": "infrared spectrum", "method": {"name": "r²SCAN, from the harmonic vibrations at Γ and the Born charges", "program": "dft", "known_error": "In our tests of r²SCAN on 200 measured infrared and Raman lines of 41 crystals, half of the frequencies were within 1.6% and nine in ten within 7%, soft ones worst, but no intensity was compared with a measurement."}, "notes": ["By symmetry, the optical modes are 3A1, seen in Raman spectra alone; 5A2, seen in infrared spectra alone; and 8E, seen in both Raman and infrared spectra.", "Only a few kinds of bond are examined in naming a mode's motion, so it may also stretch others.", "The lines are at their harmonic, transverse frequencies. Stability away from Γ wasn't calculated. Intensities are areas, averaged over directions and for a mole of the formula as it's written. A relative one has the largest as 100, and is null where symmetry forbids the line. Brackets give the direction of the field that is absorbed. Only the main shares of the kinetic energy are given.", "The remaining notes are on the crystal's structure and ground state.", "The gap in r²SCAN is typically 20 to 30% too narrow, by our tests."], "values": {"infrared_active_lines": 13, "strongest_line_cm-1": 465, "its_intensity_km_per_mol": 3136, "total_intensity_km_per_mol": 8324, "highest_polar_longitudinal_frequency_cm-1": 732, "lines": [{"frequency_cm-1": 47, "symmetry": "A2 (∥ c)", "relative_intensity": 3, "raman_active": false, "kinetic_energy": "As 40%, Nb 37%, O 16%"}, {"frequency_cm-1": 127, "symmetry": "E (⊥ c)", "relative_intensity": 6, "raman_active": true, "kinetic_energy": "Sr 75%"}, {"frequency_cm-1": 152, "symmetry": "A2 (∥ c)", "relative_intensity": 3, "raman_active": false, "kinetic_energy": "Sr 57%, Nb 24%, O 19%"}, {"frequency_cm-1": 218, "symmetry": "E (⊥ c)", "relative_intensity": 0, "raman_active": true, "kinetic_energy": "O 97%"}, {"frequency_cm-1": 261, "symmetry": "A2 (∥ c)", "relative_intensity": 1, "raman_active": false, "kinetic_energy": "O 75%"}, {"frequency_cm-1": 291, "symmetry": "E (⊥ c)", "relative_intensity": 65, "raman_active": true, "kinetic_energy": "O 63%, Nb 36%"}, {"frequency_cm-1": 316, "symmetry": "A1", "relative_intensity": null, "raman_active": true, "kinetic_energy": "O 100%"}, {"frequency_cm-1": 361, "symmetry": "E (⊥ c)", "relative_intensity": 24, "raman_active": true, "kinetic_energy": "As 59%, O 26%"}, {"frequency_cm-1": 465, "symmetry": "E (⊥ c)", "relative_intensity": 100, "raman_active": true, "kinetic_energy": "O 93%"}, {"frequency_cm-1": 482, "symmetry": "E (⊥ c)", "relative_intensity": 21, "raman_active": true, "kinetic_energy": "O 93%", "motion": "stretches As–O"}, {"frequency_cm-1": 549, "symmetry": "A2 (∥ c)", "relative_intensity": 13, "raman_active": false, "kinetic_energy": "O 82%, As 15%", "motion": "stretches As–O"}, {"frequency_cm-1": 555, "symmetry": "E (⊥ c)", "relative_intensity": 6, "raman_active": true, "kinetic_energy": "O 97%"}, {"frequency_cm-1": 616, "symmetry": "A2 (∥ c)", "relative_intensity": 20, "raman_active": false, "kinetic_energy": "O 81%"}, {"frequency_cm-1": 663, "symmetry": "E (⊥ c)", "relative_intensity": 2, "raman_active": true, "kinetic_energy": "O 93%"}, {"frequency_cm-1": 671, "symmetry": "A1", "relative_intensity": null, "raman_active": true, "kinetic_energy": "O 100%", "motion": "stretches As–O"}, {"frequency_cm-1": 747, "symmetry": "A1", "relative_intensity": null, "raman_active": true, "kinetic_energy": "O 100%"}]}, "structure": {"cell": {"a": 5.134, "c": 5.333}, "sites": [["Sr", "1a", 0, 0, 0], ["Nb", "1d", "1/3", "2/3", 0.5], ["As", "1f", "2/3", "1/3", 0.5], ["O", "6l", 0.3944, 0.0215, 0.3022]], "relaxed_in": "r²SCAN", "starting_structure": "a calculated one from the Alexandria database"}, "ground_state": {"method": "r²SCAN", "program": "dft", "energy_above_hull_meV_per_atom": 71, "magnetic_order": "none"}, "notes_on_the_results": {"notes": ["The Born charges, as means over directions and each element's atoms, are 2.71 for Sr, 5.59 for Nb, 4.57 for As and −2.15 for O. A line's dipole needn't follow from the mean Born charges, since their principal values run from 3.53 to 6.62 for Nb, from 2.31 to 5.70 for As and from −3.45 to −1.09 for O."]}, "run_times": {"this_property": ["r²SCAN DFPT Γ-point phonons, permittivity and Born charges with their ground state (9 atoms, 150 k-points, further k-points of its own for the field's response): 33 s on 16 vCPUs (Intel Xeon)."]}}